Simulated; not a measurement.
{"formula": "NaBiCoF6", "space_group": "P-31c", "property": "refractive index and optical absorption", "method": {"name": "r²SCAN+U by independent particles, moved to HSE06's gap, without excitons, local fields, phonons or spin–orbit coupling", "program": "dft", "known_error": "We have no test on magnets, and in our tests on 54 other crystals with direct gaps over 1.2 eV, it missed the refractive index measured below the gap by 3% on average."}, "notes": ["In a magnet one shift for all transitions is crude, and those within an ion's own shell, which colour many such crystals, are missing. If p, d or f levels of Bi form a band edge, spin–orbit coupling mixes them, which can brighten a weak or forbidden transition, though not one that parity forbids, and can shrink the spread between polarisations.", "Spin–orbit coupling, which is left out, narrows the band gap by an estimated 0.52 eV, and may move the onsets by as much.", "The onsets share the error of HSE06's gap. In our tests on 44 magnetic insulators of 3d metals, HSE06 missed the measured gap, mostly an edge of absorption, by 0.7 eV on average, and was usually too wide.", "The remaining notes are on the crystal's structure and ground state.", "In our tests on five chlorides and bromides, the gap in r²SCAN with a U was up to 1.5 eV too narrow. We have tested no fluoride, whose gap may be several eV too narrow.", "With spin–orbit coupling a gap in r²SCAN+U is usually too narrow, so it needn't be nearer the real one than the gap without.", "r²SCAN+U can choose the wrong magnetic order, or give one to a crystal that really has none."], "caution": "Some of these results are doubtful; see the notes after them.", "values": {"refractive_index_at_long_wavelengths": 1.61, "electronic_permittivity": 2.58, "refractive_index_at_589_nm": 1.63, "birefringence_at_long_wavelengths": 0.004, "birefringence_at_589_nm": 0.003, "abbe_number": 40, "onset_of_direct_absorption_at_1_per_μm_eV": 5.49, "onset_above_band_gap_eV": 0.54, "onset_of_direct_absorption_at_10_per_μm_eV": 6.2, "direct_absorption_at_589_nm_per_μm": 0, "efficiency_of_an_ideal_solar_cell_0.5_μm_thick_by_direct_absorption_percent": 0.0}, "structure": {"cell": {"a": 5.501, "c": 9.769}, "sites": [["Na", "2c", "1/3", "2/3", 0.25], ["Bi", "2b", 0, 0, 0], ["Co", "2d", "2/3", "1/3", 0.25], ["F", "12i", 0.0282, 0.354, 0.6335]], "relaxed_in": "r²SCAN+U (U = 2.3 eV on Co)", "starting_structure": "a calculated one from the Alexandria database"}, "ground_state": {"method": "r²SCAN+U", "program": "dft", "energy_above_hull_meV_per_atom": 43, "magnetic_order": "antiferromagnetic"}, "notes_on_the_results": {"notes": ["Every transition is moved up by 0.96 eV, which makes the least direct gap 4.99 eV, as in HSE06. The band gap in HSE06 is 4.96 eV, and without phonons nothing is absorbed between the two.", "The transition across r²SCAN+U's least direct gap is weak: its Kane energy 2|p|²/m is 0.01 eV, as a mean over polarisations (0.02 across c and 0.00 along c). That is summed over the 2 transitions within about 0.03 eV of the lowest. The first transition at that point whose mean Kane energy is 1 eV or more lies 1.78 eV higher.", "Direct absorption that is under 1 per μm, but can still matter in a thick piece, begins at the least direct gap of 4.99 eV.", "Some polarisation reaches 1 per μm at 5.00 eV, but from 5.06 to 5.48 eV none does, and only at 5.57 eV do they all. By axis, it is first reached at 5.00 eV across c and 5.57 eV along c. In between, the strongest absorption falls back to 0.00 per μm, at 5.24 eV.", "Up to 12 eV, the mean ε₂, smoothed by 0.1 eV, has peaks of 2.4 at 8.3 eV, 2.6 at 8.9 eV and 2.4 at 10.0 eV.", "A weaker band lies below the main absorption, and the onset at 1 per μm may be either's.", "The remaining notes are on the crystal's structure and ground state.", "The ground state's band edges weren't searched for again with spin–orbit coupling, so its gap with that may be too wide."]}, "run_times": {"this_property": ["HSE06 single point with band energies (36 atoms, 12 k-points, bands at 10 k-points, spin-polarised): 3.9 min on 16 vCPUs (Intel Xeon).", "r²SCAN+U single point with independent-particle optics (36 atoms, 96 k-points, 295 bands, k·p interpolation between the k-points, spin-polarised): 2.5 min on 16 vCPUs (AMD EPYC).", "r²SCAN+U single point with independent-particle optics (36 atoms, 96 k-points, 1 k-point for the optics, 83 empty bands, spin-polarised): 1.9 min on 16 vCPUs (AMD EPYC).", "Together these used 2.2 vCPU-hours."]}}